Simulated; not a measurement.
{"formula": "Cu2(C14H14O2N4)(C8H5O4N)2·2H2O", "space_group": "P-1", "property": "a calculation that gave no result", "of": {"calculation": "magnetocrystalline anisotropy", "settings": {"functional": "r2SCAN", "self-consistent": false}}, "method": {"name": "magnetocrystalline anisotropy, for the crystal as relaxed in r²SCAN+rVV10", "program": "dft"}, "notes": ["The remaining notes are on the crystal's structure and ground state.", "r²SCAN binds monovalent Cu in oxides too weakly against divalent Cu and the metal, by about 0.1 eV for each Cu atom in our test against measurement. So it makes Cu₂O unstable against CuO and Cu, though the real one is stable.", "Without a U, the gap in r²SCAN+rVV10 of a compound with moments on an open d shell can be several times too narrow.", "r²SCAN+rVV10 can choose the wrong magnetic order, or give one to a crystal that really has none."], "structure": {"cell": {"a": 6.765, "b": 10.005, "c": 10.983, "alpha": 104.44, "beta": 100.07, "gamma": 98.7}, "sites": [["N", "2i", 0.1326, 0.2196, 0.4625], ["N", "2i", 0.1759, 0.336, 0.8444], ["N", "2i", 0.2602, 0.9018, 0.0218], ["H", "2i", -0.0009, 0.138, 0.8142], ["H", "2i", 0.0274, 0.127, 0.4361], ["H", "2i", 0.1149, 0.5942, 0.3642], ["H", "2i", 0.0634, 0.2932, 0.4306], ["H", "2i", 0.1481, 0.406, 0.2019], ["H", "2i", 0.199, 0.8444, 0.7136], ["H", "2i", 0.2594, 0.7196, 0.3369], ["H", "2i", 0.2635, 0.9793, 0.3953], ["H", "2i", 0.3025, 0.8675, 0.1002], ["H", "2i", 0.3385, 0.5937, 0.1236], ["H", "2i", 0.3429, 0.538, 0.8896], ["H", "2i", 0.3235, 0.0397, 0.9169], ["H", "2i", 0.3908, 0.4186, 0.4152], ["H", "2i", 0.4141, 0.1126, 0.0858], ["Cu", "2i", 0.1825, 0.2823, 0.6582], ["C", "2i", 0.0521, 0.2622, 0.0122], ["C", "2i", 0.068, 0.2387, 0.8849], ["C", "2i", 0.0698, 0.8493, 0.9473], ["C", "2i", 0.1557, 0.3892, 0.1017], ["C", "2i", 0.2447, 0.5737, 0.6556], ["C", "2i", 0.2593, 0.4918, 0.0582], ["C", "2i", 0.2637, 0.4617, 0.9284], ["C", "2i", 0.3081, 0.2011, 0.4111], ["C", "2i", 0.3354, 0.8311, 0.677], ["C", "2i", 0.36, 0.0693, 0.3821], ["C", "2i", 0.3887, 0.6998, 0.6492], ["C", "2i", 0.4019, 0.0864, 0.6859], ["C", "2i", 0.3961, 0.0184, 0.005], ["C", "2i", 0.4318, 0.3161, 0.3934], ["C", "2i", 0.461, 0.9461, 0.6614], ["O", "2i", -0.0011, 0.8865, 0.8531], ["O", "2i", 0.0596, 0.5778, 0.6521], ["O", "2i", 0.152, 0.6965, 0.3813], ["O", "2i", 0.2099, 0.0855, 0.6549], ["O", "2i", 0.3252, 0.4679, 0.6627], ["O", "2i", 0.4616, 0.8037, 0.2674]], "relaxed_in": "r²SCAN+rVV10", "starting_structure": "a measured one from the Crystallography Open Database"}, "ground_state": {"method": "r²SCAN+rVV10", "program": "dft", "energy_above_hull_meV_per_atom": 185, "magnetic_order": "antiferromagnetic"}, "notes_on_the_results": {"notes": ["The anisotropy is not settled, since second variation couldn't be solved, and self-consistent runs alone aren't made for an order of so low a symmetry. The finest k-mesh has 16 points, with a smearing of 0.05 eV."]}, "run_times": {"this_calculation": ["r²SCAN single point with force-theorem magnetic anisotropy, stopped by an error (78 atoms, 16 k-points, spin-polarised): 4.8 min on 16 vCPUs (AMD EPYC).", "r²SCAN single point (78 atoms, 16 k-points, spin-polarised): 85 s on 16 vCPUs (AMD EPYC).", "pymatgen, Ewald sums of magnetic dipoles: 1 s on 4 vCPUs (AMD EPYC).", "Together these used 99 vCPU-minutes."]}}